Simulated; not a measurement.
{"formula": "Gd3O4Br", "space_group": "Cmcm", "property": "Mössbauer parameters", "of": {"nucleus": "155Gd"}, "method": {"name": "r²SCAN", "program": "dft", "known_error": "In our tests its isomer shifts missed 17 measured ones by 0.02 mm/s on average, of a range of 0.7."}, "notes": ["The parameters are for atoms at rest. Velocities are for the γ ray of 86.5 keV. The coupling is eQVzz, for the ground level's tabulated quadrupole moment Q of +1270 mb (Stone, IAEA, INDC(NDS)-0833, 2021). A site's number counts its element's sites in the structure's order.", "The isomer shift is against a source in SmPd₃, from the density at the nucleus by a straight line that is fitted to the measured shifts of 17 sites. Thirteen of those sites are in closely related silicides, and none is in an oxide. In our tests on three metals, Vzz was 0.4 to 1.6 times the measured one.", "Spin–orbit coupling is left out, which can move the gradients at and beside Gd. In our tests it moved some heavy elements' by next to nothing, and Bi's in Bi₂Se₃ by over half.", "The gradients are those of the magnetic state, whose order, uneven filling of the orbitals or slight distortion can give a site a gradient or an asymmetry that the structure's symmetry forbids.", "The remaining notes are on the crystal's structure and ground state.", "The gap in r²SCAN is typically 20 to 30% too narrow, by our tests.", "r²SCAN can choose the wrong magnetic order, or give one to a crystal that really has none."], "values": {"sites": {"Gd1": {"isomer_shift_mm_per_s": 0.49, "quadrupole_coupling_mm_per_s": 9.32, "Vzz_1e21_V_per_m2": 21.2, "asymmetry": 0.61, "Vzz_axis": "along c"}, "Gd2": {"isomer_shift_mm_per_s": 0.51, "quadrupole_coupling_mm_per_s": -10.52, "Vzz_1e21_V_per_m2": -23.9, "asymmetry": 0.71, "Vzz_axis": "towards a neighbouring O"}}, "mean_isomer_shift_mm_per_s": 0.51}, "structure": {"cell": {"a": 4.108, "b": 11.934, "c": 11.815}, "sites": [["Gd", "4c", 0, 0.3807, 0.25], ["Gd", "8f", 0, 0.3168, 0.6025], ["O", "4c", 0, 0.5652, 0.25], ["O", "4c", 0, 0.8053, 0.25], ["O", "8f", 0, 0.2692, 0.09], ["Br", "4a", 0, 0, 0]], "relaxed_in": "r²SCAN", "starting_structure": "a calculated one, made by putting other elements into a structure from the Materials Project or the Crystallography Open Database and relaxing it with the learned potential PET-OMat"}, "ground_state": {"method": "r²SCAN", "program": "dft", "energy_above_hull_meV_per_atom": 0, "magnetic_order": "antiferromagnetic"}, "notes_on_the_results": {"notes": ["No hyperfine field is given, since in our tests at Eu and Gd its contact part was 3 to 8 times the whole measured field."]}, "run_times": {"this_property": ["r²SCAN single point with electric field gradients (16 atoms, 180 k-points, spin-polarised): 85 s on 16 vCPUs (Intel Xeon)."]}}